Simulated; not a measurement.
{"formula": "CoTi4(PO4)6", "space_group": "R-3", "property": "orbital make-up of the electronic states", "method": {"name": "r²SCAN+U (U = 2.3 eV on Co and 1.4 eV on Ti), with Löwdin's projections of the states", "program": "our DFT code", "known_error": "In our tests on eleven compounds of Cr to Ni, VASP's U, which acts on other orbitals than our DFT code's, gave the d states 1 to 9 points more of the valence edge, in one made the lowest empty state another band's, and moved the d states' centre up by up to 0.4 eV and the anion's p down by up to 0.6 in the five where those were compared, while another choice of orbitals often changes a share by 10 to 60% of itself."}, "notes": ["Our DFT code projects the states on free atoms' orbitals, made orthogonal by Löwdin's method, and our own script averages over energy, so counts and shares are approximate.", "A shell's centre is the mean energy of the middle 80% of its filled states, over all its element's atoms, and its marks are the means around their 10% and 90% points. Its count includes its share of the bonds, so a formally empty shell has one too.", "What a shell has below the lowest energy that is counted, as in the 2s bands of N, O and F, is left out, so its count can be short.", "Energies are from the valence-band top, and states are counted down to −12 eV. A shell may have gaps between its marks, so its centre is a mean and needn't be a level. Weight in a distant band can pull a mark far out, and the centre too.", "The U lowers the filled states of the shell that it acts on and raises the empty ones, so these figures depend on its size.", "The shares of the highest filled and the lowest empty state are means over any states that are degenerate with them. Those within 0.3 eV can differ, since a flatter band nearby can outweigh that state.", "The rest of the states lies in shells that aren't named, such as most elements' outer s, or in no orbital, as between the atoms. Most metals' empty p shells aren't projected on, so their neighbours' counts and shares take in part of that weight.", "The remaining notes are on the crystal's structure and ground state.", "In our tests on oxides, the gap in r²SCAN with a U missed measured ones by 0.5 eV on average, and was about as often too wide as too narrow.", "r²SCAN+U can choose the wrong magnetic order, or give one to a crystal that really has none."], "caution": "The crystal's structure or ground state is in some doubt; see the notes after the results.", "values": {"filled_shells": {"Co 3d": {"electrons_per_atom": 7.1, "centre_eV": -2.62, "lower_mark_eV": -5.1, "upper_mark_eV": -0.6}, "Ti 3d": {"electrons_per_atom": 1.9, "centre_eV": -4.03, "lower_mark_eV": -7.3, "upper_mark_eV": -1.3}, "P 3p": {"electrons_per_atom": 1.0, "centre_eV": -5.32, "lower_mark_eV": -6.5, "upper_mark_eV": -2.4}, "O 2p": {"electrons_per_atom": 5.0, "centre_eV": -3.05, "lower_mark_eV": -6.7, "upper_mark_eV": -0.6}}, "shares_within_0.3_eV_of_the_valence_band_top_percent": {"O 2p": 95, "Co 3d": 3, "Ti 3d": 1, "the rest": 1}, "shares_within_0.3_eV_of_the_conduction_band_bottom_percent": {"Ti 3d": 81, "O 2p": 11, "P 3p": 2, "Co 3d": 2, "the rest": 4}, "shares_of_the_highest_filled_state_percent": {"O 2p": 99, "the rest": 1}, "shares_of_the_lowest_empty_state_percent": {"Ti 3d": 84, "O 2p": 10, "P 3p": 1, "the rest": 5}, "other_spins_edge_below_the_valence_band_top_eV": 0.02, "other_spins_edge_above_the_conduction_band_bottom_eV": 0.0, "top_and_bottom_have_opposite_spins": true}, "structure": {"cell": {"a": 8.581, "c": 20.625}, "sites": [["Co", "3a", 0, 0, 0], ["Ti", "6c", 0, 0, 0.1459], ["Ti", "6c", 0, 0, 0.3683], ["P", "18f", 0.0076, 0.292, 0.7462], ["O", "18f", 0.0117, 0.1922, 0.8079], ["O", "18f", 0.0102, 0.1914, 0.6866], ["O", "18f", 0.0219, 0.1965, 0.4187], ["O", "18f", 0.0277, 0.8434, 0.9233]], "relaxed_in": "r²SCAN+U (U = 2.3 eV on Co and 1.4 eV on Ti)", "starting_structure": "a calculated one from the Materials Project"}, "ground_state": {"method": "r²SCAN+U", "program": "our DFT code", "energy_above_hull_meV_per_atom": 0, "magnetic_order": "ferromagnetic", "kind_of_order_is_decided_in_this_method": false}, "notes_on_the_results": {"notes": ["The remaining notes are on the crystal's structure and ground state.", "The magnetic order is undecided, since the lowest states are too close to rank with confidence. The spins lie 8.5 Å or more apart and hardly couple, so they would be paramagnetic at all but the lowest temperatures.", "The electrons with a U may settle in several states, and this is the lowest that a search found in this cell."]}, "run_times": {"this_property": ["Our DFT code, r²SCAN+U single point with density of states (35 atoms, 4×4×4 k-mesh, 8×8×8 k-mesh for the density of states, spin-polarised): 4.9 min on 16 vCPUs (AMD EPYC)."]}}